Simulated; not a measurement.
{"property": "core-level binding energies and their shifts (XPS)", "surface": "bare W(110)", "species": "SiH(NMe2)3 (tris(dimethylamino)silane), after a reaction on the surface. It is split into C6H18N3Si (bonded to the surface's W) and H (bonded to the surface's W). Within the adsorbate 1 C–H bond opened.", "structure_from": "r²SCAN+rVV10 in our DFT code relaxed it, after a search with a learned potential. That search was for the whole adsorbate and met this product on the way, so other products may lie lower, and the barrier to it wasn't calculated. In that functional it lies at -4.13 eV from the clean slab and the free adsorbate.", "series": ["Core levels of the products of the adsorption of the dimethylaminosilanes on bare W(110), changing the number of amino groups", "Core levels of the products of the adsorption of SiH(NMe2)3 on the close-packed faces of bare metals, changing the metal", "Core levels of the products of the adsorption of SiH(NMe2)3 on the metals, nitrides and oxides that meet in selective deposition, changing the surface"], "slab": "The slab was cut from the bulk crystal, with 4 atomic layers. The lowest 2 are held at the bulk's places. Here its cell has 64 W, Si, 19 H, 6 C and 3 N in all, on 1.13 nm², which makes 0.88 of the added species per nm².", "definition": "A binding energy is the energy that takes one electron out of that atom's core shell, with the other electrons relaxed and the nuclei held, as in the main line of an X-ray photoelectron spectrum (XPS). It counts from the Fermi level. For a shift from a gas, the clean face's work function is added. A shift is this line less the other, so that a positive one is a higher binding energy. Its initial-state part is the change in the depth of the shell's Kohn–Sham level without a hole, and its final-state part is the rest, which is negative where the hole is better screened. Satellites, multiplets and vibrations are left out.", "method": "Plane-wave PAW DFT in VASP 6.6.1, in r²SCAN, RPBE and PBEsol, all on that one structure, with a cutoff of 450 eV, real-space projectors, Gaussian smearing of 0.15 eV, a Γ-centred 3×3 mesh, and the Coulomb kernel cut off across the vacuum. The PAW files are W_sv_GW, Si_GW, H, C and N_GW. Each energy is the difference of two self-consistent total energies, with and without the hole (ΔSCF). The hole is spherical and has no spin, and the rest of the core is frozen. The runs have no spin. The electron goes to the Fermi level. Our own classical correction, for a charge and its mirror image with the calculated dipole, takes out the repulsion of the hole's periodic images. Charges are Bader's, from critic2, and count the hole's own. They're only a rough guide to a shift, since a hole makes its atom's basin swell, and the border between two atoms of one element moves easily. So a species' gain of Bader electrons overstates what the hole draws from the slab, most of all where its atom is bonded to the surface. A bond here is a distance within about 0.4 Å of the sum of two covalent radii. For H that is 0.3 Å, but one of the species' that bridges to the surface stays bonded until it's about a fifth further off than in the free molecule.", "scale": "The calculation gives only differences, so each functional is made to match one measured line of each element, which no shift depends on: Si 2p3/2 at 107.1 eV in SiH4 gas (our estimate from the 107.3 eV that Ozaki et al., 2016 give for Si 2p, which we take for the doublet's centre); N 1s at 405.52 eV in NH3 gas (as given by Jana and Herbert, 2023); C 1s at 290.84 eV in CH4 gas (as given by Wang and Chong, 2025); W 4f7/2 at 31.4 eV from the Fermi level in tungsten (as given by the X-Ray Data Booklet).", "known_errors": "Our lab check was on faces of metals, clean and with atoms or small molecules. r²SCAN missed 19 measured shifts of the substrate's own top atoms by 0.07 eV on average, or 20% of their mean size (RPBE by 0.06 eV and PBEsol by 0.06 eV), and by 0.1 at most, and had the right sign in 15 of the 15 of 0.2 eV or more. It missed 34 binding energies by 0.20 eV on average, or 0.05% (RPBE by 0.26 eV and PBEsol by 0.27 eV), and by 0.7 at most. In a change of those from one species or surface to another it missed by 0.29 eV, or 23% of the changes' mean size. That met our own marks. It had no case like this one, with such a species on this sort of substrate, so these values' errors may be larger. On the molecules by which we chose the PAW files, r²SCAN's shifts differed on average from those of all-electron PySCF, whose whole core relaxes, by 0.18 eV for Si (7%; 6 molecules; 0.11 eV in the final-state part alone), 0.04 eV for N (1%; 8 molecules; 0.02 eV in the final-state part alone), 0.05 eV for C (1%; 10 molecules; 0.03 eV in the final-state part alone) and 0.07 eV for W (1%; 4 molecules; 0.03 eV in the final-state part alone). In tests on Al, Cu or Ru, a line moved by 0.02 eV on average and 0.07 at most with the holes twice as far apart, at the same coverage (6 holes, in PBEsol); by 0.01 eV on average and 0.02 at most with a finer k-mesh (6 holes, in PBEsol); by 0.04 eV on average and 0.14 at most with a cutoff of 600 eV and exact projectors (6 holes, in r²SCAN). At the top of a tall species the holes' distance moved one by 0.11 eV. No thicker slab of a metal was tested. No shift of a surface species from a free molecule was checked against measurements, and such a one also has the error of the face's vacuum level. The lines are for this coverage, and include the field of the species in the other cells. In three PBEsol tests outside metals, a quarter of the coverage moved a line by 0.14 to 0.37 eV, or 14 to 27% of the species' change to the vacuum level. A line also depends on its structure: bonds 0.02 Å shorter moved one molecule's Hf 4f by 0.22 eV.", "not_calculated": "The lines of 2 further sorts of atom in or beside the species.", "substrate": {"about": "Its own lines are of a hole in a supercell of 64 atoms of the bulk crystal, at the slab's calculated lattice. The scales' crystals have lattices of their own, so even a pure metal's line can differ a little from the one that sets its scale.", "binding_energy_eV": {"W 4f7/2": {"r²SCAN": 31.39, "RPBE": 31.39, "PBEsol": 31.39}}, "clean_face's_work_function_eV": {"r²SCAN": 4.92, "RPBE": 4.68, "PBEsol": 4.92}, "work_function_with_the_species_in_r²SCAN_eV": 3.49}, "lines": [{"line": "Si 2p3/2", "atom": "Si1", "which_is": "Si in C6H18N3Si, bonded to 3 N and H, and to 2 W of the surface", "atoms_like_it_with_itself": 1, "bond_lengths_ang": {"N": [1.73, 1.85, 1.92], "H": [1.79], "surface W": [2.61, 2.69]}, "height_over_the_clean_face's_outermost_heavy_atom_ang": 2.2, "binding_energy_eV": {"r²SCAN": 101.19, "RPBE": 101.16, "PBEsol": 101.14}, "shifts": [{"from": "free SiH(NMe2)3's Si bonded to H and 3 N", "eV": {"r²SCAN": -0.05, "RPBE": -0.22, "PBEsol": -0.03}, "initial-state_part_in_r²SCAN_eV": 2.58, "final-state_part_in_r²SCAN_eV": -2.63}], "in_r²SCAN": {"bader_charge_without_and_with_the_hole_e": [2.1, 1.56], "species'_gain_of_bader_electrons_with_the_hole": 0.97, "correction_for_the_hole's_images_already_included_eV": -0.01}}, {"line": "N 1s", "atom": "N2", "which_is": "N in C6H18N3Si, bonded to 2 C and Si, and to W of the surface", "atoms_like_it_with_itself": 1, "bond_lengths_ang": {"C": [1.47, 1.48], "Si": [1.85], "surface W": [2.31]}, "height_over_the_clean_face's_outermost_heavy_atom_ang": 2.4, "binding_energy_eV": {"r²SCAN": 399.1, "RPBE": 399.13, "PBEsol": 399.26}, "shifts": [{"from": "free SiH(NMe2)3's N bonded to 2 C and Si", "eV": {"r²SCAN": 0.27, "RPBE": 0.12, "PBEsol": 0.26}, "initial-state_part_in_r²SCAN_eV": 2.77, "final-state_part_in_r²SCAN_eV": -2.5}], "in_r²SCAN": {"bader_charge_without_and_with_the_hole_e": [-1.49, -1.31], "species'_gain_of_bader_electrons_with_the_hole": 0.62, "correction_for_the_hole's_images_already_included_eV": -0.02}}, {"line": "N 1s", "atom": "N3", "which_is": "N in C6H18N3Si, bonded to 2 C and Si, and to W of the surface", "atoms_like_it_with_itself": 1, "bond_lengths_ang": {"C": [1.47, 1.47], "Si": [1.92], "surface W": [2.2]}, "height_over_the_clean_face's_outermost_heavy_atom_ang": 2.3, "binding_energy_eV": {"r²SCAN": 399.06, "RPBE": 399.07, "PBEsol": 399.23}, "shifts": [{"from": "free SiH(NMe2)3's N bonded to 2 C and Si", "eV": {"r²SCAN": 0.23, "RPBE": 0.05, "PBEsol": 0.24}, "initial-state_part_in_r²SCAN_eV": 3.13, "final-state_part_in_r²SCAN_eV": -2.9}], "in_r²SCAN": {"bader_charge_without_and_with_the_hole_e": [-1.44, -1.3], "species'_gain_of_bader_electrons_with_the_hole": 0.72, "correction_for_the_hole's_images_already_included_eV": -0.02}}, {"line": "C 1s", "atom": "C4", "which_is": "C in C6H18N3Si, bonded to 2 H and N, and to 3 W of the surface", "atoms_like_it_with_itself": 1, "bond_lengths_ang": {"H": [1.11, 1.12], "N": [1.47], "surface W": [2.31, 2.37, 2.59]}, "height_over_the_clean_face's_outermost_heavy_atom_ang": 1.8, "binding_energy_eV": {"r²SCAN": 285.41, "RPBE": 285.42, "PBEsol": 285.5}, "shifts": [{"from": "free SiH(NMe2)3's C bonded to 3 H and N", "eV": {"r²SCAN": -0.8, "RPBE": -0.95, "PBEsol": -0.69}, "initial-state_part_in_r²SCAN_eV": 2.66, "final-state_part_in_r²SCAN_eV": -3.46}], "in_r²SCAN": {"bader_charge_without_and_with_the_hole_e": [-0.13, -0.89], "species'_gain_of_bader_electrons_with_the_hole": 0.71, "correction_for_the_hole's_images_already_included_eV": 0.0}}, {"line": "N 1s", "atom": "N5", "which_is": "N in C6H18N3Si, bonded to 2 C and Si", "atoms_like_it_with_itself": 1, "bond_lengths_ang": {"C": [1.45, 1.45], "Si": [1.73]}, "height_over_the_clean_face's_outermost_heavy_atom_ang": 3.7, "doubt": "With a hole in every cell the work function is under 2 eV, so the species probably draws too many electrons. In one such test, putting the holes twice as far apart cut those by 30%, and the line by 0.11 eV.", "binding_energy_eV": {"r²SCAN": 398.52, "RPBE": 398.54, "PBEsol": 398.66}, "shifts": [{"from": "free SiH(NMe2)3's N bonded to 2 C and Si", "eV": {"r²SCAN": -0.31, "RPBE": -0.47, "PBEsol": -0.33}, "initial-state_part_in_r²SCAN_eV": 1.56, "final-state_part_in_r²SCAN_eV": -1.87}], "in_r²SCAN": {"bader_charge_without_and_with_the_hole_e": [-1.54, -1.32], "species'_gain_of_bader_electrons_with_the_hole": 0.65, "correction_for_the_hole's_images_already_included_eV": -0.1}}, {"line": "C 1s", "atom": "C6", "which_is": "C in C6H18N3Si, bonded to 3 H and N", "atoms_like_it_with_itself": 1, "bond_lengths_ang": {"H": [1.09, 1.1, 1.1], "N": [1.45]}, "height_over_the_clean_face's_outermost_heavy_atom_ang": 3.8, "doubt": "With a hole in every cell the work function is under 2 eV, so the species probably draws too many electrons. In one such test, putting the holes twice as far apart cut those by 30%, and the line by 0.11 eV.", "binding_energy_eV": {"r²SCAN": 285.66, "RPBE": 285.66, "PBEsol": 285.59}, "shifts": [{"from": "free SiH(NMe2)3's C bonded to 3 H and N", "eV": {"r²SCAN": -0.56, "RPBE": -0.71, "PBEsol": -0.6}, "initial-state_part_in_r²SCAN_eV": 1.17, "final-state_part_in_r²SCAN_eV": -1.73}], "in_r²SCAN": {"bader_charge_without_and_with_the_hole_e": [0.33, -0.76], "species'_gain_of_bader_electrons_with_the_hole": 0.55, "correction_for_the_hole's_images_already_included_eV": -0.11}}, {"line": "C 1s", "atom": "C7", "which_is": "C in C6H18N3Si, bonded to 3 H and N", "atoms_like_it_with_itself": 4, "bond_lengths_ang": {"H": [1.08, 1.1, 1.1], "N": [1.47]}, "height_over_the_clean_face's_outermost_heavy_atom_ang": 3.1, "binding_energy_eV": {"r²SCAN": 285.63, "RPBE": 285.6, "PBEsol": 285.57}, "shifts": [{"from": "free SiH(NMe2)3's C bonded to 3 H and N", "eV": {"r²SCAN": -0.58, "RPBE": -0.77, "PBEsol": -0.63}, "initial-state_part_in_r²SCAN_eV": 1.63, "final-state_part_in_r²SCAN_eV": -2.21}], "in_r²SCAN": {"bader_charge_without_and_with_the_hole_e": [0.3, -0.8], "species'_gain_of_bader_electrons_with_the_hole": 0.57, "range_of_the_like_atoms'_initial-state_shifts_from_this_one_eV": [-0.04, 0.14], "correction_for_the_hole's_images_already_included_eV": -0.03}}, {"line": "W 4f7/2", "atom": "W8", "which_is": "surface W bonded to 10 W, and to N, C and Si of the species", "atoms_like_it_with_itself": 1, "bond_lengths_ang": {"W": "2.74 to 3.18", "species N": [2.2], "species C": [2.37], "species Si": [2.69]}, "height_over_the_clean_face's_outermost_heavy_atom_ang": 0.1, "binding_energy_eV": {"r²SCAN": 31.44, "RPBE": 31.43, "PBEsol": 31.43}, "shifts": [{"from": "the substrate's own line", "eV": {"r²SCAN": 0.05, "RPBE": 0.04, "PBEsol": 0.03}, "initial-state_part_in_r²SCAN_eV": 0.11, "final-state_part_in_r²SCAN_eV": -0.06}], "in_r²SCAN": {"bader_charge_without_and_with_the_hole_e": [0.34, -0.27], "correction_for_the_hole's_images_already_included_eV": 0.0}}, {"line": "W 4f7/2", "atom": "W9", "which_is": "surface W bonded to H and 10 W", "atoms_like_it_with_itself": 2, "bond_lengths_ang": {"H": [2.09], "W": "2.67 to 3.17"}, "height_over_the_clean_face's_outermost_heavy_atom_ang": 0.0, "binding_energy_eV": {"r²SCAN": 31.15, "RPBE": 31.15, "PBEsol": 31.15}, "shifts": [{"from": "the substrate's own line", "eV": {"r²SCAN": -0.24, "RPBE": -0.24, "PBEsol": -0.24}, "initial-state_part_in_r²SCAN_eV": -0.12, "final-state_part_in_r²SCAN_eV": -0.12}], "in_r²SCAN": {"bader_charge_without_and_with_the_hole_e": [0.09, -0.49], "range_of_the_like_atoms'_initial-state_shifts_from_this_one_eV": [0.0, 0.06], "correction_for_the_hole's_images_already_included_eV": 0.0}}, {"line": "W 4f7/2", "atom": "W10", "which_is": "surface W bonded to H and 10 W, and to C of the species", "atoms_like_it_with_itself": 1, "bond_lengths_ang": {"H": [1.9], "W": "2.71 to 3.16", "species C": [2.59]}, "height_over_the_clean_face's_outermost_heavy_atom_ang": 0.0, "binding_energy_eV": {"r²SCAN": 31.34, "RPBE": 31.33, "PBEsol": 31.33}, "shifts": [{"from": "the substrate's own line", "eV": {"r²SCAN": -0.05, "RPBE": -0.06, "PBEsol": -0.06}, "initial-state_part_in_r²SCAN_eV": 0.05, "final-state_part_in_r²SCAN_eV": -0.1}], "in_r²SCAN": {"bader_charge_without_and_with_the_hole_e": [0.23, -0.34], "correction_for_the_hole's_images_already_included_eV": 0.0}}, {"line": "W 4f7/2", "atom": "W11", "which_is": "surface W bonded to H and 10 W, and to Si of the species", "atoms_like_it_with_itself": 1, "bond_lengths_ang": {"H": [1.77], "W": "2.73 to 3.18", "species Si": [2.61]}, "height_over_the_clean_face's_outermost_heavy_atom_ang": 0.1, "binding_energy_eV": {"r²SCAN": 31.08, "RPBE": 31.1, "PBEsol": 31.09}, "shifts": [{"from": "the substrate's own line", "eV": {"r²SCAN": -0.31, "RPBE": -0.3, "PBEsol": -0.3}, "initial-state_part_in_r²SCAN_eV": -0.29, "final-state_part_in_r²SCAN_eV": -0.02}], "in_r²SCAN": {"bader_charge_without_and_with_the_hole_e": [0.17, -0.47], "correction_for_the_hole's_images_already_included_eV": 0.0}}], "agreement_of_the_functionals": {"shifts_whose_sign_they_agree_on": 7, "shifts_whose_sign_they_disagree_on": 0, "other_shifts_within_0.1_eV_of_zero_in_one_or_more": 4, "their_mean_span": "0.12 eV, or 39% of the shifts' mean size"}, "clean_face's_top_atoms'_binding_energies_in_r²SCAN_eV": ["W bonded to 10 W, 0.0 Å deep: 31.16", "W bonded to 14 W, 2.2 Å deep: 31.40"], "structure": {"about": "In Å, with z along the outward normal. The atoms with lines are numbered, and the rest of the species and the slab's nearest atoms follow.", "cell_ang": [[10.951, 0.0, 0.0], [-3.65, 10.325, 0.0], [0.0, 0.0, 23.0]], "atoms": ["Si1 0.00 0.00 0.00", "N2 -1.56 0.96 0.25", "N3 1.38 1.33 0.10", "C4 1.44 2.71 -0.38", "N5 0.32 -0.79 1.50", "C6 0.59 -2.21 1.68", "C7 -1.63 2.24 0.98", "W8 1.32 1.08 -2.08", "W9 4.08 1.02 -2.17", "W10 3.11 3.65 -2.12", "W11 -0.51 -1.51 -2.07", "H -0.95 -1.47 -0.36", "C -2.64 0.14 0.83", "H -2.50 0.05 1.92", "H -2.67 -0.86 0.41", "H -3.61 0.63 0.65", "H -0.86 2.93 0.67", "H -1.55 2.07 2.06", "H -2.60 2.71 0.77", "C 2.57 0.98 0.89", "H 0.65 3.38 0.03", "H 2.39 3.17 -0.01", "H 2.63 -0.10 1.02", "H 2.54 1.47 1.87", "H 3.48 1.30 0.37", "C 0.39 -0.07 2.75", "H 0.27 1.00 2.59", "H 1.35 -0.23 3.26", "H -0.40 -0.40 3.45", "H -0.11 -2.65 2.41", "H 0.48 -2.74 0.73", "H 1.61 -2.37 2.04", "H 4.42 2.77 -1.07", "W 0.35 3.66 -2.18", "W -1.52 1.10 -2.06", "W 3.10 -0.21 -4.33", "W 4.94 2.37 -4.33", "W 4.93 -1.52 -2.16", "W 6.76 1.05 -2.19", "W 2.20 2.37 -4.34", "W 4.03 4.94 -4.32", "W 2.22 -1.53 -2.16", "W 2.19 6.23 -2.16", "W 5.85 3.65 -2.15", "W 0.37 -0.21 -4.33", "W -3.29 -1.52 -2.18", "W 0.38 -4.11 -2.17", "W -1.46 -2.81 -4.34", "W 5.85 -0.22 -4.34", "W 1.27 -6.66 -2.17", "W 1.28 -2.79 -4.31", "W 1.29 4.95 -4.32", "W 4.93 6.24 -2.18", "W -2.35 -0.22 -4.32", "W -0.53 2.36 -4.32"]}, "run_times": ["the ground state of a slab in VASP, in PBEsol and then RPBE and then r²SCAN (93 atoms): 7,657 s on 16 vCPUs (AMD EPYC).", "a core hole of a slab in VASP, in PBEsol and then RPBE and then r²SCAN, 11 runs (93 atoms): 4,659 to 12,240 s each on 16 vCPUs (AMD EPYC, Intel Xeon)."]}